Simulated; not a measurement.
{"formula": "Mn2CrSbO6", "space_group": "P2_1/c", "property": "phonon spectrum", "method": {"name": "harmonic phonons by finite displacements in r²SCAN+U", "program": "The DFT code for the forces and phonopy 4.13 for the interpolation, with our own scripts for the force constants and sums", "known_error": "In our tests of r²SCAN on magnetic insulators, mostly with a U, the highest optical frequency at Γ, without any longitudinal shift, was typically 1% from the measured one and at worst 35% (17 crystals), and the entropy, which lacks the spins' part, up to 22% too low (4)."}, "notes": ["The force constants are from frozen waves at 8 distinct wavevectors, on a superlattice that is at least 10 Å across.", "The LO–TO splitting is from Born charges and ε∞ found by perturbation theory with PBEsol+U, on the crystal as relaxed in PBEsol+U, with a U of 2.8 eV on Cr and 3.9 eV on Mn, so the longitudinal modes and the highest frequency are less sure than the rest.", "The optical frequencies at Γ are without the shift of the longitudinal modes.", "The sums over the modes are given whether or not the crystal survives to each temperature, and leave out anharmonicity, thermal expansion and the spins' part.", "An instability between the calculated wavevectors could be missed, as could a weak one to a uniform strain.", "The Debye temperature is that of a Debye spectrum with the same mean frequency, and can lie far from the usual one, which rests on the sound waves.", "The dispersion's lines are in the reciprocal axes of the conventional cell, and run from Γ up to the wave that doubles the primitive cell. A point with * is interpolated, which is least sure for the lowest branches, and can make a real mode imaginary. At ζ = 0 the longitudinal modes have their shift for that direction.", "Wavevectors q are in the reciprocal axes of the conventional cell.", "The values leave out spin–orbit coupling.", "The remaining notes are on the crystal's structure and ground state.", "In our tests on oxides, the gap in r²SCAN with a U missed measured ones by 0.5 eV on average, and was about as often too wide as too narrow.", "r²SCAN+U can choose the wrong magnetic order, or give one to a crystal that really has none."], "values": {"has_imaginary_modes": false, "highest_frequency_cm-1": 737, "optical_frequencies_at_gamma_cm-1": [71, 100, 129, 134, 137, 137, 157, 158, 171, 172, 177, 185, 191, 200, 206, 214, 226, 248, 253, 263, 267, 275, 280, 285, 308, 311, 323, 326, 334, 335, 361, 366, 406, 416, 422, 426, 436, 454, 465, 472, 477, 480, 481, 522, 554, 562, 572, 588, 590, 593, 610, 619, 643, 654, 664, 722, 725], "highest_longitudinal_frequency_at_gamma_cm-1": 733, "frequencies_at_zone_boundary_cm-1": {"q = (0, 0, 1/2)": [75, 75, 79, 79, 115, 115, 137, 137, 143, 143, 157, 157, 179, 179, 186, 186, 212, 212, 231, 231, 244, 244, 262, 262, 278, 278, 290, 290, 324, 324, 338, 338, 349, 349, 391, 391, 413, 413, 446, 446, 460, 460, 474, 474, 509, 509, 533, 533, 567, 567, 590, 590, 614, 614, 647, 647, 683, 683, 725, 725], "q = (1/2, 1/2, 1/2)": [85, 85, 109, 109, 120, 120, 130, 130, 152, 152, 165, 165, 185, 185, 192, 192, 195, 195, 221, 221, 233, 233, 256, 256, 264, 264, 299, 299, 341, 341, 344, 344, 352, 352, 398, 398, 410, 410, 436, 436, 455, 455, 466, 466, 516, 516, 541, 541, 572, 572, 586, 586, 616, 616, 634, 634, 701, 701, 712, 712], "q = (0, 1/2, 0)": [87, 87, 101, 101, 118, 118, 124, 124, 142, 142, 170, 170, 175, 175, 196, 196, 214, 214, 232, 232, 244, 244, 262, 262, 279, 279, 306, 306, 321, 321, 328, 328, 356, 356, 390, 390, 421, 421, 442, 442, 459, 459, 476, 476, 491, 491, 532, 532, 573, 573, 580, 580, 586, 586, 652, 652, 710, 710, 735, 735], "q = (1/2, 0, 0)": [91, 96, 100, 108, 120, 124, 134, 138, 144, 147, 158, 168, 173, 181, 184, 186, 203, 220, 233, 237, 237, 252, 259, 272, 277, 281, 284, 288, 300, 308, 325, 326, 363, 384, 384, 391, 416, 418, 437, 439, 444, 446, 469, 473, 524, 527, 528, 530, 548, 559, 560, 576, 603, 617, 631, 636, 717, 721, 732, 734], "q = (0, 1/2, 1/2)": [92, 92, 106, 106, 113, 113, 132, 132, 138, 138, 162, 162, 186, 186, 210, 210, 214, 214, 232, 232, 240, 240, 274, 274, 282, 282, 302, 302, 308, 308, 321, 321, 373, 373, 380, 380, 432, 432, 443, 443, 446, 446, 474, 474, 505, 505, 524, 524, 541, 541, 578, 578, 610, 610, 651, 651, 719, 719, 730, 730], "q = (1/2, 0, 1/2)": [98, 98, 104, 104, 108, 108, 124, 124, 142, 142, 155, 155, 197, 197, 204, 204, 207, 207, 217, 217, 249, 249, 263, 263, 269, 269, 292, 292, 310, 310, 323, 323, 375, 375, 388, 388, 416, 416, 428, 428, 449, 449, 471, 471, 523, 523, 538, 538, 568, 568, 576, 576, 591, 591, 633, 633, 714, 714, 736, 736], "q = (1/2, 1/2, 0)": [103, 103, 119, 119, 119, 119, 124, 124, 151, 151, 170, 170, 183, 183, 190, 190, 196, 196, 203, 203, 234, 234, 251, 251, 292, 292, 305, 305, 336, 336, 340, 340, 373, 373, 376, 376, 412, 412, 433, 433, 459, 459, 462, 462, 522, 522, 532, 532, 557, 557, 598, 598, 618, 618, 630, 630, 706, 706, 713, 713]}, "dispersion_cm-1": {"(ζ, 0, 0)": {"ζ = 0": [0, 0, 0, 88, 100, 129, 134, 137, 137, 157, 158, 171, 172, 185, 185, 200, 206, 208, 214, 226, 248, 253, 263, 267, 280, 285, 296, 308, 311, 326, 327, 334, 335, 361, 366, 406, 422, 426, 432, 439, 465, 472, 477, 478, 480, 522, 532, 554, 562, 572, 588, 593, 601, 614, 619, 643, 664, 722, 722, 725], "ζ = 1/4*": [69, 72, 92, 98, 112, 127, 129, 138, 142, 151, 154, 167, 173, 176, 185, 187, 198, 204, 225, 232, 250, 254, 256, 269, 275, 284, 297, 301, 313, 315, 321, 333, 354, 360, 373, 409, 415, 418, 438, 440, 446, 455, 469, 475, 508, 528, 538, 540, 552, 571, 577, 581, 611, 611, 626, 628, 697, 720, 728, 729], "ζ = 1/2": [91, 96, 100, 108, 120, 124, 134, 138, 144, 147, 158, 168, 173, 181, 184, 186, 203, 220, 233, 237, 237, 252, 259, 272, 277, 281, 284, 288, 300, 308, 325, 326, 363, 384, 384, 391, 416, 418, 437, 439, 444, 446, 469, 473, 524, 527, 528, 530, 548, 559, 560, 576, 603, 617, 631, 636, 717, 721, 732, 734]}, "(0, ζ, 0)": {"ζ = 0": [0, 0, 0, 71, 102, 129, 137, 137, 137, 157, 161, 171, 172, 177, 185, 191, 206, 207, 214, 227, 249, 253, 263, 267, 275, 280, 286, 308, 311, 323, 331, 334, 344, 366, 406, 416, 416, 422, 436, 447, 454, 472, 472, 477, 480, 481, 522, 560, 562, 572, 588, 590, 593, 610, 643, 654, 664, 722, 725, 731], "ζ = 1/4*": [57, 60, 104, 108, 113, 117, 124, 129, 132, 146, 160, 164, 166, 182, 188, 194, 201, 208, 221, 229, 242, 249, 256, 280, 280, 292, 303, 304, 315, 321, 328, 329, 340, 368, 397, 398, 415, 428, 434, 451, 455, 472, 474, 474, 480, 488, 526, 546, 568, 574, 582, 588, 589, 596, 646, 653, 684, 721, 730, 735], "ζ = 1/2": [87, 87, 101, 101, 118, 118, 124, 124, 142, 142, 170, 170, 175, 175, 196, 196, 214, 214, 232, 232, 244, 244, 262, 262, 279, 279, 306, 306, 321, 321, 328, 328, 356, 356, 390, 390, 421, 421, 442, 442, 459, 459, 476, 476, 491, 491, 532, 532, 573, 573, 580, 580, 586, 586, 652, 652, 710, 710, 735, 735]}, "(0, 0, ζ)": {"ζ = 0": [0, 0, 0, 100, 111, 129, 134, 137, 148, 157, 158, 171, 172, 185, 188, 194, 200, 206, 214, 226, 248, 253, 267, 273, 280, 285, 289, 308, 311, 326, 333, 335, 335, 361, 366, 406, 419, 422, 426, 454, 465, 472, 477, 480, 481, 511, 522, 554, 562, 572, 588, 593, 609, 619, 643, 654, 664, 680, 722, 725], "ζ = 1/4*": [41, 41, 79, 97, 102, 123, 125, 134, 147, 153, 159, 168, 173, 186, 188, 195, 202, 211, 215, 232, 247, 249, 259, 275, 276, 280, 287, 304, 316, 327, 335, 336, 340, 357, 373, 407, 410, 420, 432, 454, 464, 464, 473, 477, 495, 519, 519, 547, 564, 570, 589, 592, 611, 617, 644, 652, 673, 682, 724, 725], "ζ = 1/2": [75, 75, 79, 79, 115, 115, 137, 137, 143, 143, 157, 157, 179, 179, 186, 186, 212, 212, 231, 231, 244, 244, 262, 262, 278, 278, 290, 290, 324, 324, 338, 338, 349, 349, 391, 391, 413, 413, 446, 446, 460, 460, 474, 474, 509, 509, 533, 533, 567, 567, 590, 590, 614, 614, 647, 647, 683, 683, 725, 725]}}, "density_of_states": {"bin_width_cm-1": 40, "percent_of_modes": [0, 1, 8, 9, 9, 8, 7, 7, 6, 5, 6, 8, 2, 6, 6, 5, 1, 4, 3]}, "mean_frequency_cm-1": 356, "mean_frequency_by_element_cm-1": {"Mn": 184, "Cr": 306, "Sb": 244, "O": 440}, "debye_temperature_of_the_mean_frequency_K": 683, "widest_gap_cm-1": 10, "branch_groups": [{"branches": 56, "range_cm-1": [0, 654], "kinetic_energy_percent": {"O": 58, "Mn": 21, "Cr": 11, "Sb": 11}}, {"branches": 4, "range_cm-1": [664, 737], "kinetic_energy_percent": {"O": 95}}], "zero_point_energy_meV_per_atom": 66.2, "vibrational_free_energy_meV_per_atom": {"50 K": 66, "100 K": 65, "200 K": 56, "298 K": 41, "600 K": -44, "1000 K": -212}, "vibrational_entropy_J_per_K_mol_atoms": {"50 K": 0.9, "100 K": 4.2, "200 K": 12.0, "298 K": 18.9, "600 K": 33.9, "1000 K": 46.0}, "isochoric_heat_capacity_J_per_K_mol_atoms": {"50 K": 2.5, "100 K": 7.6, "200 K": 15.1, "298 K": 19.1, "600 K": 23.2, "1000 K": 24.3}, "isochoric_specific_heat_at_298_K_J_per_g_K": 0.504, "mean_on_site_force_constant_N_per_m": {"Mn": 134, "Cr": 327, "Sb": 577, "O": 212}, "rms_displacement_along_one_axis_at_298_K_Å": {"Mn": 0.081, "Cr": 0.055, "Sb": 0.052, "O": 0.081}, "rms_displacement_along_one_axis_at_0_K_Å": {"Mn": 0.045, "Cr": 0.036, "Sb": 0.028, "O": 0.056}, "rms_displacement_by_axis_at_298_K_Å": {"Mn": {"a": 0.079, "b": 0.076, "c": 0.086}, "Cr": {"a": 0.055, "b": 0.054, "c": 0.055}, "Sb": {"a": 0.053, "b": 0.052, "c": 0.053}, "O": {"a": 0.079, "b": 0.08, "c": 0.083}}}, "structure": {"cell": {"a": 5.225, "b": 5.375, "c": 9.17, "beta": 124.25}, "sites": [["Mn", "4e", 0.2334, 0.0517, 0.7471], ["Cr", "2a", 0, 0, 0], ["Sb", "2d", 0.5, 0, 0.5], ["O", "4e", 0.1291, 0.1915, 0.4395], ["O", "4e", 0.2472, 0.694, 0.4344], ["O", "4e", 0.3714, 0.0543, 0.2512]], "relaxed_in": "r²SCAN+U (U = 1.7 eV on Mn and 1 eV on Cr)", "starting_structure": "a measured one from the Crystallography Open Database"}, "ground_state": {"method": "r²SCAN+U", "program": "dft", "energy_above_hull_meV_per_atom": 31, "magnetic_order": "antiferromagnetic"}, "notes_on_the_results": {"notes": ["The zone's boundary is listed only where a wave doubles the cell. The softest mode there has 35% of its kinetic energy on Sb, 31% on Mn and 24% on O.", "The forces are those of its calculated antiferromagnetic order at 0 K."]}, "run_times": {"this_property": ["r²SCAN+U single point, 146 runs (spin-polarised): from 50 s (40 atoms, 64 k-points) to 5.0 min (80 atoms, 32 k-points) on 16 vCPUs (AMD EPYC), summing to 7.0 h.", "PBEsol+U single point (40 atoms, 24 k-points, spin-polarised): 34 s on 4 vCPUs (AMD EPYC).", "PBEsol+U single point (40 atoms, 96 k-points, spin-polarised): 29 s on 16 vCPUs (AMD EPYC).", "PBEsol+U relaxation (40 atoms, 24 k-points, spin-polarised, 5 steps): 17 s on 16 vCPUs (AMD EPYC).", "PBEsol+U single point with band energies, 3 runs (40 atoms, 96 k-points, spin-polarised): from 55 s (bands at 36 k-points) to 77 s (bands at 73 k-points) on 16 vCPUs (AMD EPYC), summing to 3.1 min.", "PBEsol+U DFPT permittivity and Born charges with their ground state (40 atoms, 36 k-points, 96-point k-mesh for the field's response in a reduced basis, spin-polarised): 14 min on 16 vCPUs (AMD EPYC).", "phonopy, phonon spectrum and thermal properties from given force constants (20 atoms): 5 s on 4 vCPUs (AMD EPYC).", "phonopy, phonon density of states from given force constants (20 atoms): 3 s on 4 vCPUs (AMD EPYC).", "phonopy, phonon dispersion from given force constants (20 atoms): 2 s on 4 vCPUs (AMD EPYC).", "Together these used 116 vCPU-hours."]}}